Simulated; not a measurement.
{"title": "A matched pair for the selective deposition of Ru: Ru(tmm)(CO)₃, with Hacac as the inhibitor, on oxidised Co and on SiO₂", "precursor": "Ru(tmm)(CO)₃ [tricarbonyl(trimethylenemethane)ruthenium]", "inhibitor": "Hacac [acetylacetone (enol)]", "co-reactant": "H₂ [hydrogen]", "series": ["Selective deposition: Ru(tmm)(CO)₃ [tricarbonyl(trimethylenemethane)ruthenium], after Hacac [acetylacetone (enol)], on two surfaces. The first is each member in turn, and the second is amorphous SiO₂ with 4.1 OH per nm²", "Selective deposition: Ru(tmm)(CO)₃ [tricarbonyl(trimethylenemethane)ruthenium], after each inhibitor, on two surfaces. The first is wurtzite CoO(0001) with 5.7 bridging OH per nm² (a model of cobalt's native oxide), and the second is amorphous SiO₂ with 4.1 OH per nm²"], "method": "Plane-wave PAW DFT, on periodic slabs. Learned potentials quenched any glass and proposed the poses and paths, and r²SCAN+rVV10 refined the lowest, so it gives the structures, bond lengths and charges. The other functionals' energies are single points on those structures, with hybrids only where the slab has a gap. A lower pose or path may exist, and only a few sorts of first reaction were searched. On a layer those were up to three sorts at what is left of the surface, and one attack on the inhibitor.", "known_errors": "Such calculations failed our test of whether they predict a measured selectivity. A kinetic rule, which we fixed beforehand, turned their energies into a call of growth on one surface, on the other, or with no selectivity. It was right for 22 of 50 published cases (44%), where always saying “no selectivity” is right for 25. Of the 25 selective cases it got 6 and had 3 backwards, and it called 9 of the other 25 selective. Where all the functionals agreed it was right for 19 of 38. On 24 further cases it got 11, as does that same guess. This tests the slabs, the energies and that rule together, and says nothing of any one energy's accuracy. The simpler comparisons of rates that are given here weren't tested themselves, and neither they nor the methods' agreement should be read as a forecast of whether or where a film grows. Each surface is one small, ideal patch, which is taken to stay as it is. A rate is that of the most reactive site that was found, however scarce, so a face with few such sites can seem as reactive as one with many. Steps, grain boundaries, dirt, later reactions, the precursor's decomposition in the gas and the growth of nuclei are left out, so a ratio of first steps' rates isn't a film's selectivity. This method's transition states missed our check against measurements: r²SCAN+rVV10 put 18 of 19, mostly of small molecules on silicon and metals, lower against the gas than experiments do, and was off by 0.38 eV on average (76% of their mean size, or 3.7 decades in a rate at 250 °C), and rev-vdW-DF2 by 0.30 eV (59%). A second check judged r²SCAN+rVV10's mean errors by pass marks that we fixed beforehand. Its measurements are mostly of small molecules, and its desorptions mostly of weakly bound ones, near 200 K. The 55 free-energy barriers to desorption from metals were 22% off, mostly too high, which passes, but is no better than guessing one value for all (rev-vdW-DF2 was 30% off, mostly too low, and misses). Without Au and Ag r²SCAN+rVV10's error is 32%, which would miss. The 31 on bare oxides and graphite were 18% off, which passes (rev-vdW-DF2 was 29% off, and misses). The 20 prefactors of desorption were 1.5 decades off, mostly too high, which only just passes, but is no better than guessing one value for all. The 16 free-energy barriers to a first reaction on metals were 26% off, mostly too low, which misses (rev-vdW-DF2 was 26% off, mostly too low, and misses). The 14 free-energy barriers to a layer's decomposition on metals were 51% off, mostly too high, which misses, and is no better than guessing one value for all (rev-vdW-DF2 was 50% off, and misses). The worst was four times too high, in a perfect layer that left its fragments no free site, and 3 more layers gave no value. The 10 chances that a precursor reacts at a collision were 4.2 decades off, too high in 8, which misses, and is no better than guessing one value for all (rev-vdW-DF2 was 4.0 decades off, too high in 8, and misses). About half of those references are our estimates from the dose that saturates a face, whereas the calculation is for its best site. The 12 chances that H₂ or CH₄ reacts at a collision with a metal were 1.6 decades off, too high in 12, which passes (rev-vdW-DF2 was 1.0 decades off, too high in 10, and passes). The 43 full layers' densities were 27% off, which misses. On metals the outcome was right for 42 of 43 molecules that react on heating, and 18 of 27 that leave whole, which misses. Another 5 of its slowest cases hadn't ended. No rate was checked for a precursor of Mo, Ru or Hf, on a native oxide, or for any precursor on a layer. On the cobalt oxide, rev-vdW-DF2 and optB88-vdW nearly close the slab's gap (to 0.1 and 0.2 eV, against 0.9 in r²SCAN+rVV10 and 2.6 in HSE06-D3(BJ)), so their values there deserve less trust. For two layers' loss by heat they put the products 0.4 to 1.1 eV (18 to 36%) below r²SCAN+rVV10's, where HSE06-D3(BJ) put them 0.3 eV above. The SiO₂ slab isn't in its lowest form. The values here count from the slab as it was prepared, unless they say otherwise.", "definitions": "Energies are electronic ones, in eV, with no zero-point term. A binding energy, a top and a reaction energy count from the surface and the molecule apart, and are negative where they lie lower. A reaction's top is its highest saddle, or what stands in for one, and its products may lie higher still. Its barrier is that top above the whole molecule's bound state, as it's given. No barrier was searched between that state and the gas or a path's start, so the desorption barrier is taken as the binding's size. A reaction's values are those of the site where its path was followed, and its product may lie lower at another. A table of the fastest reaction's rates takes each method's own fastest at each temperature. But on a layer each reaction's way in from the gas was followed too, and gives the top where it's the harder step. A layer's loss counts from the intact layer, with any co-reactant apart. It's that of one of the better-held molecules, so a weaker one may go sooner, and the last ones later. A method that has no value for it is given r²SCAN+rVV10's in the fates. Those and the uptakes are a freshly dosed layer's, before any co-reactant. A star marks what is bound to the surface, and ·H a molecule or ligand that has taken up a hydrogen.", "rates": {"about": "Rates are by transition-state theory, from each named method's energies on r²SCAN+rVV10's structures, with a value for each temperature. The spread is the range of the methods' logarithms. rev-vdW-DF2 and optB88-vdW are close kin, so their agreement shows little. Gases are ideal, with their translation, rigid rotation, symmetry number and spin. Calculated vibrations are r²SCAN+rVV10's harmonic ones, of the whole molecule and of the surface's light atoms that it engages. A small imaginary one counts as real, and any under 50 cm⁻¹ is raised to that. Vibrations from the clean face are r²SCAN+rVV10's harmonic ones for the same sort of state without the inhibitor, so they leave out any entropy that crowding takes. Estimated vibrations come from a rule of ours, which turns a gas's rigid motions into soft vibrations and is fitted to calculated ones, so their prefactors are only typical ones. On 919 calculated states, most of them outside that fit, it misses the free energy's thermal part by 12% on average (about 13-fold in a rate at 280 °C), and by far more with bulky ligands, so it's shifted to match a like calculated state where there is one. For a bulky precursor that is bonded or reacting on an insulator's layer, that shift instead comes from fits of ours to how tightly its structure is held, made on about 4,000 calculated states. With each face left out in turn, they miss those states' thermal part by 5% on average (about threefold in a rate at 250 °C). They're less sure in the most crowded states, and at a top that is no saddle. Every site is taken to cover 0.2 nm², to match the calculated one, to ignore its neighbours and to trap each molecule that strikes it while it's empty. Desorption follows from that by detailed balance. “At once” marks a constant over kT/h, about 10¹³ s⁻¹, where this theory fails and no spread is given. A reaction's rate is how fast an unreacted site is converted for good, if that were its only reaction. A product can fall back until its by-product leaves, or until a further step uses it up, which is assumed to take a second. Only the time that a site spends unreacted is counted, so a rate can exceed that step's. A layer's group that leaves as a molecule counts as lost only once it's in the gas. The rate includes the wait for a molecule, so it can't exceed the collisions, and methods that all reach that limit may still differ on the barrier. Tunnelling, other conformers and a weakly bound molecule's free gliding are left out, so the spread isn't the whole error. These are single steps on an ideal face, and not rates of growth.", "celsius": [150, 250, 350], "pressures_Pa": {"precursor": 10, "inhibitor": 100, "co-reactant": 100}}, "surfaces": {"oxidised Co": {"is": "wurtzite CoO(0001) with 5.7 bridging OH per nm² (a model of cobalt's native oxide)", "note": "A real native oxide is disordered, has the metal beneath it, and is closer to Co(OH)₂ and rock-salt CoO, whose Co has six bonds. Wurtzite stands in for those because a rock-salt slab had several orbital states within about 0.1 eV, between which repeated runs differed. No Hubbard U is applied to Co.", "slab's_band_edges_from_the_vacuum_eV": {"r²SCAN+rVV10": {"highest_filled": -4.19, "lowest_empty": -3.25}, "HSE06-D3(BJ)": {"highest_filled": -5.26, "lowest_empty": -2.65}}}, "SiO₂": {"is": "amorphous SiO₂ with 4.1 OH per nm²", "note": "This is one patch of 1.5 nm² of one glass, whose sites differ from each other and from other patches'. It has strained small rings, and hollows about 5 Å deep.", "its_form_here": "These are the values of another form of the surface, 0.02 eV below the prepared one in r²SCAN+rVV10, to which it relaxed once a molecule was taken off.", "slab's_band_edges_from_the_vacuum_eV": {"r²SCAN+rVV10": {"highest_filled": -7.92, "lowest_empty": -1.73}, "HSE06-D3(BJ)": {"highest_filled": -8.86, "lowest_empty": -1.55}}}}, "precursor_on_the_clean_surfaces": {"oxidised Co": {"cell": "1.40 nm², 120 atoms before the gas, 1×1 k-points and 540 eV", "whole_molecule": {"held_by": "no bond or hydrogen bond, going by distances", "shortest_distances_Å": {"its H to the face's Co": 2.53}, "bader_charge_of_the_bound_molecule_e": -0.04, "binding_energy_eV": {"r²SCAN+rVV10": -0.68, "rev-vdW-DF2": -0.44, "optB88-vdW": -0.66, "HSE06-D3(BJ)": -0.67, "spread": "0.24 eV (35%)"}, "vibrations": "calculated", "desorption": {"log10_prefactor_per_second_at_250_C": 17.1, "log10_rate_constant_per_second": {"r²SCAN+rVV10": [10.3, 11.6, 12.4], "rev-vdW-DF2": ["at once", "at once", "at once"], "optB88-vdW": [10.5, 11.7, 12.6], "HSE06-D3(BJ)": [10.3, 11.6, 12.5]}}}, "fastest_reaction_by_r²SCAN+rVV10_at_250_C": {"equation": "Ru(tmm)(CO)₃ → C₇H₅O₃Ru* + H*, by C–H scission, and then H₂O leaves to the gas, taking the face's OH with it", "sort": "scission of one of its C–H bonds", "lengths_at_its_top_Å": {"C–H, parting": 1.42, "H–O, forming": 1.23, "C–Co, forming": 2.12}, "barrier_eV": {"r²SCAN+rVV10": 0.91, "rev-vdW-DF2": 0.77, "optB88-vdW": 0.86, "HSE06-D3(BJ)": 0.93, "spread": "0.16 eV (18%)"}, "top_eV": {"r²SCAN+rVV10": 0.23, "rev-vdW-DF2": 0.33, "optB88-vdW": 0.2, "HSE06-D3(BJ)": 0.26, "spread": "0.13 eV (57%)"}, "desorption_barrier_of_the_by_product_eV": {"r²SCAN+rVV10": 1.34, "rev-vdW-DF2": 1.1, "optB88-vdW": 1.15, "HSE06-D3(BJ)": 1.38, "spread": "0.28 eV (21%)"}, "vibrations": "calculated and estimated", "log10_prefactor_per_second_at_250_C": 12.5}, "other_reactions": [{"equation": "O–H* + Ru(tmm)(CO)₃ → O–Ru(CO)₃(tmm·H)*"}, {"equation": "Ru(tmm)(CO)₃ → Ru(tmm)(CO)₂* + CO", "r²SCAN+rVV10": {"top_eV": 0.69}}]}, "SiO₂": {"cell": "1.45 nm², 101 atoms before the gas, 1×1 k-points and 540 eV", "whole_molecule": {"held_by": "1 hydrogen bond between its O and the face's H", "shortest_distances_Å": {"its O to the face's H": 2.04}, "bader_charge_of_the_bound_molecule_e": 0.04, "binding_energy_eV": {"r²SCAN+rVV10": -0.86, "rev-vdW-DF2": -0.73, "optB88-vdW": -1.06, "HSE06-D3(BJ)": -0.93, "ωB97M-V": -0.89, "spread": "0.33 eV (38%)"}, "vibrations": "calculated", "desorption": {"log10_prefactor_per_second_at_250_C": 17.6, "log10_rate_constant_per_second": {"r²SCAN+rVV10": [8.8, 10.5, 11.6], "rev-vdW-DF2": [10.3, 11.7, 12.7], "optB88-vdW": [6.3, 8.5, 9.9], "HSE06-D3(BJ)": [7.9, 9.8, 11.0], "ωB97M-V": [8.4, 10.2]}}}, "fastest_reaction_by_r²SCAN+rVV10_at_250_C": {"equation": "O–H* + Ru(tmm)(CO)₃ → O–Ru(CO)₃(tmm·H)*", "doubts": ["Some of these results are doubtful; see the notes after them."], "sort": "addition of the face's O–H to its tmm ligand and its Ru", "lengths_at_its_top_Å": {"O–H, parting": 1.51, "H–C, forming": 1.3, "Ru–O, forming": 3.41}, "bader_charge_of_the_gas's_atoms_at_its_end_e": 0.73, "barrier_eV": {"r²SCAN+rVV10": 1.03, "rev-vdW-DF2": 0.96, "optB88-vdW": 0.96, "HSE06-D3(BJ)": 1.05, "ωB97M-V": 1.02, "spread": "0.09 eV (9%)"}, "top_eV": {"r²SCAN+rVV10": 0.17, "rev-vdW-DF2": 0.24, "optB88-vdW": -0.1, "HSE06-D3(BJ)": 0.12, "ωB97M-V": 0.13, "spread": "0.34 eV (200%)"}, "vibrations": "calculated", "log10_prefactor_per_second_at_250_C": 12.0, "notes_on_the_results": {"doubts": ["By r²SCAN+rVV10 at 250 °C its product mostly falls back, so its rate rests on the assumed further step, and would be higher if that is quicker.", "Its reaction energy is that of a lower form of the product, to which no way was calculated."]}}, "other_reactions": [{"equation": "Ru(tmm)(CO)₃ → Ru(tmm)(CO)₂* + CO", "doubts": ["Some of these results are doubtful; see the notes after them."], "notes_on_the_results": {"doubts": ["Its saddle is very loose, or another motion's."]}}]}}, "inhibitor_on_the_clean_surfaces": {"oxidised Co": {"cell": "1.40 nm², 120 atoms before the gas, 1×1 k-points and 540 eV", "doubts": ["Some of these results are doubtful; see the notes after them."], "whole_molecule": {"held_by": "1 bond between its O and the face's Co and 1 hydrogen bond between its H and the face's O", "shortest_distances_Å": {"its O to the face's Co": 2.12, "its H to the face's O": 2.0}, "bader_charge_of_the_bound_molecule_e": -0.03, "binding_energy_eV": {"r²SCAN+rVV10": -0.89, "rev-vdW-DF2": -0.59, "optB88-vdW": -0.8, "HSE06-D3(BJ)": -0.72, "spread": "0.30 eV (34%)"}, "vibrations": "calculated", "desorption": {"log10_prefactor_per_second_at_250_C": 17.6, "log10_rate_constant_per_second": {"r²SCAN+rVV10": [8.4, 10.2, 11.3], "rev-vdW-DF2": [12.0, "at once", "at once"], "optB88-vdW": [9.5, 11.0, 12.1], "HSE06-D3(BJ)": [10.4, 11.8, 12.7], "spread": [3.6, null, null]}}}, "fastest_reaction_by_r²SCAN+rVV10_at_250_C": {"equation": "OH* + Hacac → acac* + H₂O", "sort": "condensation of its O–H with the face's O–H group", "lengths_at_its_top_Å": {"O–H, parting": 0.98, "H–O, forming": 2.16, "Co–O, forming": 2.6}, "barrier_eV": {"r²SCAN+rVV10": 0.1, "rev-vdW-DF2": 0.17, "optB88-vdW": 0.14, "HSE06-D3(BJ)": 0.12, "spread": "0.07 eV (70%)"}, "top_eV": {"r²SCAN+rVV10": -0.79, "rev-vdW-DF2": -0.42, "optB88-vdW": -0.66, "HSE06-D3(BJ)": -0.6, "spread": "0.37 eV (47%)"}, "desorption_barrier_of_the_by_product_eV": {"r²SCAN+rVV10": 0.96, "rev-vdW-DF2": 0.57, "optB88-vdW": 0.67, "HSE06-D3(BJ)": 0.95, "spread": "0.39 eV (41%)"}, "vibrations": "calculated", "log10_prefactor_per_second_at_250_C": 12.7}, "other_reactions": [{"equation": "Hacac → acac* + H*, by O–H scission", "doubts": ["Some of these results are doubtful; see the notes after them."], "notes_on_the_results": {"doubts": ["At 250 °C its product mostly falls back.", "One of its bonds parts where no saddle was located, so its saddle is that of another stage.", "Its saddle is very loose, or another motion's."]}}], "notes_on_the_results": {"doubts": ["One of its paths starts from a minimum at about -1.7 eV in r²SCAN+rVV10, which lies below the bound molecule but wasn't counted as whole. A molecule that settles there is held more firmly, and may face higher barriers, than is given."]}}, "SiO₂": {"cell": "1.45 nm², 101 atoms before the gas, 1×1 k-points and 540 eV", "whole_molecule": {"held_by": "1 hydrogen bond between its O and the face's H", "shortest_distances_Å": {"its O to the face's H": 1.67}, "bader_charge_of_the_bound_molecule_e": 0.05, "binding_energy_eV": {"r²SCAN+rVV10": -1.15, "rev-vdW-DF2": -1.07, "optB88-vdW": -1.32, "HSE06-D3(BJ)": -1.18, "ωB97M-V": -1.15, "spread": "0.25 eV (22%)"}, "vibrations": "calculated", "desorption": {"log10_prefactor_per_second_at_250_C": 18.1, "log10_rate_constant_per_second": {"r²SCAN+rVV10": [5.5, 7.9, 9.5], "rev-vdW-DF2": [6.5, 8.7, 10.2], "optB88-vdW": [3.5, 6.3, 8.2], "HSE06-D3(BJ)": [5.1, 7.6, 9.3], "ωB97M-V": [5.5, 7.9, 9.6], "spread": [3.0, 2.0]}}}, "fastest_reaction_by_r²SCAN+rVV10_at_250_C": {"equation": "OH* + Hacac → acac* + H₂O", "doubts": ["Some of these results are doubtful; see the notes after them."], "sort": "condensation of its O–H with the face's O–H group", "lengths_at_its_top_Å": {"O–H, parting": 1.37, "Si–O, parting": 1.82, "H–O, forming": 1.07, "Si–O, forming": 1.77}, "barrier_eV": {"r²SCAN+rVV10": 1.35, "rev-vdW-DF2": 1.36, "optB88-vdW": 1.5, "HSE06-D3(BJ)": 1.45, "ωB97M-V": 1.43, "spread": "0.15 eV (11%)"}, "top_eV": {"r²SCAN+rVV10": 0.2, "rev-vdW-DF2": 0.3, "optB88-vdW": 0.18, "HSE06-D3(BJ)": 0.27, "ωB97M-V": 0.28, "spread": "0.12 eV (60%)"}, "desorption_barrier_of_the_by_product_eV": {"r²SCAN+rVV10": 0.53, "rev-vdW-DF2": 0.36, "optB88-vdW": 0.45, "HSE06-D3(BJ)": 0.33, "ωB97M-V": 0.49, "spread": "0.20 eV (38%)"}, "vibrations": "calculated", "log10_prefactor_per_second_at_250_C": 11.8, "notes_on_the_results": {"doubts": ["A stretch of its way has no located saddle, and a higher one may lie there."]}}, "other_reactions": [{"equation": "Hacac → acac* + H*, by O–H scission, opening one of the face's Si–O bonds", "notes_on_the_results": {"doubts": ["At 250 °C its product mostly falls back."]}}]}}, "inhibitor_layers": {"oxidised Co": {"form": "a layer of C₅H₇O₂ from Hacac, held by O–Co bonds, in place of some of the face's OH (Hacac + OH* → C₅H₇O₂* + H₂O)", "molecules_in_the_cell": 4, "molecules_per_nm2": 2.8, "height_Å": 3.5, "bonds_to_the_face": {"O–Co": {"mean_Å": 2.08}}, "hydrogen_bonds": {"the face's O–H to its O": {"for_each_molecule": 0.2, "mean_Å": 2.0}}, "share_of_the_face_hidden_from_above": 0.83, "widest_opening_with_one_missing_Å": 4.8, "face's_protons_left_in_the_cell": {"O–H": 4}, "energy_of_adding_the_first_eV": {"r²SCAN+rVV10": -0.88, "rev-vdW-DF2": -0.65, "optB88-vdW": -0.84, "HSE06-D3(BJ)": -0.86, "spread": "0.23 eV (26%)"}, "loss_by_heat": {"equation": "C₅H₇O₂* + H* → Hacac", "top_eV": {"r²SCAN+rVV10": 1.91, "rev-vdW-DF2": 1.35, "optB88-vdW": 1.49, "HSE06-D3(BJ)": 2.14, "spread": "0.79 eV (41%)"}, "note": "In r²SCAN+rVV10 its top is crossed far faster than this, and the rate is set by the escape of what leaves.", "reaction_energy_with_the_by_product_adsorbed_eV": {"r²SCAN+rVV10": 1.57, "rev-vdW-DF2": 0.92, "optB88-vdW": 1.06, "HSE06-D3(BJ)": 1.91, "spread": "0.99 eV (63%)"}, "reaction_energy_with_the_by_product_in_the_gas_eV": {"r²SCAN+rVV10": 2.94, "rev-vdW-DF2": 1.87, "HSE06-D3(BJ)": 3.19}, "vibrations": "calculated", "log10_rate_per_molecule_per_second": {"r²SCAN+rVV10": [-15.6, -9.1, -4.7], "rev-vdW-DF2": [-3.5, -0.3, 1.8], "optB88-vdW": [-8.6, -3.4, 0.0], "HSE06-D3(BJ)": [-18.7, -11.6, -6.8], "spread": [15.2, 11.3, 8.6]}}, "loss_by_H₂": {"equation": "C₅H₇O₂* + H₂ → Hacac + H*", "doubts": ["Some of these results are doubtful; see the notes after them."], "top_eV": {"r²SCAN+rVV10": 1.25, "rev-vdW-DF2": 1.09, "optB88-vdW": 1.16, "HSE06-D3(BJ)": 1.22, "spread": "0.16 eV (13%)"}, "reaction_energy_with_the_by_product_in_the_gas_eV": {"r²SCAN+rVV10": 1.95, "rev-vdW-DF2": 1.4, "optB88-vdW": 1.77, "HSE06-D3(BJ)": 1.77, "spread": "0.55 eV (28%)"}, "the_same_with_the_product_settled_to_a_lower_form_which_the_rates_do_not_use_eV": {"r²SCAN+rVV10": 1.82, "rev-vdW-DF2": 1.1, "optB88-vdW": 1.51, "HSE06-D3(BJ)": 1.68, "spread": "0.72 eV (40%)"}, "vibrations": "calculated", "notes_on_the_results": {"doubts": ["A stretch of its way has no located saddle, and a higher one may lie there."]}}}, "SiO₂": {"doubts": ["Some of these results are doubtful; see the notes after them."], "molecules_in_the_cell": 1, "molecules_per_nm2": 0.7, "height_Å": 4.3, "bonds_to_the_face": {"O–Si": {"for_each_molecule": 2.0, "mean_Å": 1.82}}, "hydrogen_bonds": {"the face's O–H to its O": {"for_each_molecule": 1.0, "mean_Å": 1.97}}, "share_of_the_face_hidden_from_above": 0.24, "widest_opening_from_above_Å": 8.0, "face's_protons_left_in_the_cell": {"O–H": 7}, "energy_of_adding_the_first_eV": {"r²SCAN+rVV10": -1.19, "rev-vdW-DF2": -1.0, "optB88-vdW": -1.19, "HSE06-D3(BJ)": -1.16, "ωB97M-V": -1.25, "spread": "0.25 eV (21%)"}, "notes_on_the_results": {"doubts": ["By r²SCAN+rVV10 this form wouldn't be taken up in 100 s at 100 Pa and then stay for a second, between 100 and 300 °C, so the layer may not form.", "The layer that we call full hides 24% of the face, not counting the face's own groups, and has an opening 8.0 Å wide. One more molecule can be added, and only our criterion on its energy stops the layer there."]}}}, "precursor_on_a_full_layer": {"oxidised Co": {"cell": "1.40 nm², with 168 atoms in the slab and its layer, 1×1 k-points and a cutoff of 540 eV", "whole_molecule": {"held_by": "no bond or hydrogen bond, going by distances", "shortest_distances_Å": {"its H to the face's H": 2.15}, "height_of_its_Ru_above_the_undisturbed_layer's_highest_heavy_atom_Å": 2.1, "bader_charge_of_the_bound_molecule_e": -0.02, "binding_energy_eV": {"r²SCAN+rVV10": -0.59, "rev-vdW-DF2": -0.51, "optB88-vdW": -0.75, "HSE06-D3(BJ)": -0.53, "spread": "0.24 eV (41%)"}, "vibrations": "estimated", "desorption": {"log10_prefactor_per_second_at_250_C": 17.6, "log10_rate_constant_per_second": {"r²SCAN+rVV10": [11.8, 12.9, "at once"], "rev-vdW-DF2": [12.8, "at once", "at once"], "optB88-vdW": [9.9, 12.4], "HSE06-D3(BJ)": [12.6, "at once", "at once"]}}}, "fastest_reaction_by_r²SCAN+rVV10_at_250_C": {"doubts": ["Some of these results are doubtful; see the notes after them."], "sort": "addition of the face's O–H to its tmm ligand and its Ru", "lengths_at_its_top_Å": {"O–H, parting": 1.05, "H–C, forming": 2.8, "Ru–O, forming": 2.47}, "barrier_eV": {"rev-vdW-DF2": 2.58, "optB88-vdW": 2.58, "HSE06-D3(BJ)": 2.51}, "reaction_energy_eV": {"r²SCAN+rVV10": -0.14, "rev-vdW-DF2": 0.16, "optB88-vdW": -0.13, "HSE06-D3(BJ)": 0.05, "spread": "0.30 eV (214%)"}, "vibrations": "estimated", "log10_prefactor_per_second_at_250_C": 11.3, "notes_on_the_results": {"doubts": ["A constrained structure stands in for its transition state, so its rate is rough.", "Its top is a structure with its reacting bonds held near the proposed lengths, since DFT's own scan from there met no smooth crest (a tenth of such scans rose by over 0.2 eV and then fell).", "Other bonds changed too, or an inhibitor was pushed up, and the energies include that."]}}, "log10_rate_of_the_fastest_reaction_per_site_per_second": {"rev-vdW-DF2": [-23.1, -18.2, -15.0], "optB88-vdW": [-21.4, -16.8, -13.7], "HSE06-D3(BJ)": [-26.5, -21.9, -18.7]}, "other_reactions": [{"equation": "Ru(tmm)(CO)₃ → Ru(tmm)(CO)₂* + CO", "doubts": ["Its way in between the inhibitors wasn't followed all the way from the gas, and may have a higher point.", "Some of these results are doubtful; see the notes after them."], "r²SCAN+rVV10": {"reaction_energy_with_the_by_product_in_the_gas_eV": 1.62}, "notes_on_the_results": {"doubts": ["Other bonds changed too, or an inhibitor was pushed up, and the energies include that."]}}, {"equation": "Ru(tmm)(CO)₃ → C₇H₅O₃Ru* + H*, by C–H scission, and then H₂O leaves to the gas", "r²SCAN+rVV10": {"reaction_energy_with_the_by_product_in_the_gas_eV": 2.49}}]}, "SiO₂": "It wasn't calculated, since this layer isn't shown to stay at any of these temperatures, by any of the methods."}, "precursor_on_a_layer_with_one_molecule_missing": {"oxidised Co": {"cell": "1.40 nm², with 156 atoms in the slab and its layer, 1×1 k-points and a cutoff of 540 eV", "whole_molecule": {"held_by": "no bond or hydrogen bond, going by distances", "shortest_distances_Å": {"its O to the face's Co": 2.85}, "height_of_its_Ru_above_the_undisturbed_layer's_highest_heavy_atom_Å": 1.1, "bader_charge_of_the_bound_molecule_e": -0.05, "binding_energy_eV": {"r²SCAN+rVV10": -0.7, "rev-vdW-DF2": -0.48, "optB88-vdW": -0.79, "HSE06-D3(BJ)": -0.66, "spread": "0.31 eV (44%)"}, "vibrations": "estimated", "desorption": {"log10_prefactor_per_second_at_250_C": 17.6, "log10_rate_constant_per_second": {"r²SCAN+rVV10": [10.5, 11.9, 12.8], "rev-vdW-DF2": ["at once", "at once", "at once"], "optB88-vdW": [9.5, 11.1, 12.1], "HSE06-D3(BJ)": [11.1, 12.3, "at once"]}}}, "fastest_reaction_by_r²SCAN+rVV10_at_250_C": {"equation": "Ru(tmm)(CO)₃ → C₇H₅O₃Ru* + H*, by C–H scission, and then H₂O leaves to the gas", "doubts": ["Some of these results are doubtful; see the notes after them."], "sort": "scission of one of its C–H bonds", "lengths_at_its_top_Å": {"C–H, parting": 1.43, "H–O, forming": 1.23, "C–Co, forming": 2.12}, "barrier_eV": {"r²SCAN+rVV10": 0.8, "rev-vdW-DF2": 0.68, "optB88-vdW": 0.74, "HSE06-D3(BJ)": 0.84, "spread": "0.16 eV (20%)"}, "reaction_energy_with_the_by_product_in_the_gas_eV": {"r²SCAN+rVV10": 0.77, "rev-vdW-DF2": 0.75, "optB88-vdW": 0.51, "HSE06-D3(BJ)": 0.81, "spread": "0.30 eV (39%)"}, "desorption_barrier_of_the_by_product_eV": {"r²SCAN+rVV10": 0.86, "rev-vdW-DF2": 0.71, "optB88-vdW": 0.75, "HSE06-D3(BJ)": 0.83, "spread": "0.15 eV (17%)"}, "vibrations": "calculated and from the clean face and estimated", "log10_prefactor_per_second_at_250_C": 12.6, "notes_on_the_results": {"doubts": ["Its saddle wasn't followed down to the reactants and the products.", "Other bonds changed too, or an inhibitor was pushed up, and the energies include that."]}}, "other_reactions": [{"doubts": ["Its top is a structure with a sum of its reacting bonds' lengths held where, in DFT's own scan along that, the force on its spring changed sign.", "Some of these results are doubtful; see the notes after them."], "r²SCAN+rVV10": {"reaction_energy_eV": -0.62}, "notes_on_the_results": {"doubts": ["Its top is a constrained structure, and no saddle.", "Other bonds changed too, or an inhibitor was pushed up, and the energies include that."]}}, {"equation": "[C₅H₇O₂]* + Ru(tmm)(CO)₃ → [C₅H₇O₂]Ru(tmm)(CO)₂* + CO, where the inhibitor's group is in square brackets", "doubts": ["Its way in between the inhibitors wasn't followed all the way from the gas, and may have a higher point.", "Some of these results are doubtful; see the notes after them."], "r²SCAN+rVV10": {"reaction_energy_with_the_by_product_in_the_gas_eV": 1.69}, "notes_on_the_results": {"doubts": ["Other bonds changed too, or an inhibitor was pushed up, and the energies include that."]}}]}, "SiO₂": "It wasn't calculated, since this layer isn't shown to stay at any of these temperatures, by any of the methods."}, "comparison": {"about": "These are calculated steps on ideal slabs, and no forecast of whether or where a film grows, even where the methods agree. A rule that we built on such steps called 22 of 50 published cases of selective deposition rightly (44%), where always saying “no selectivity” gets 25. What follows comes from the same states as the rates above. The precursor's uptake is how often an empty site gains it for at least a second. Where the bound molecule stays that long, every collision is assumed to count, less any that a calculated saddle before that state turns back. Otherwise it's the collisions times the chance of its likeliest reaction that leaves its central atom there. It has a range where a product can fall back or carry that atom off, or where the whole molecule, if it ignored its neighbours, would fill most sites but leaves within a second, as the further step that uses that state up takes a second or no time. Where r²SCAN+rVV10 has a by-product leave within that second, its calculated exit is the further step, and gives no range. By our own criterion the inhibitor stays where a lone molecule takes the layer's form within 100 s at 100 Pa, and then can't return to the gas within a second. A form that loses an H to a metal, or an acidic one to a bare metallic nitride's N or a metal's adsorbed O (whose hop to the metal is assumed), stays instead unless it's over 0.2 eV uphill in free energy, with that H adsorbed or gone as H₂ at 0.1 Pa, and always where we lack the H's energy. The layer is then taken to be complete, unless heat removes one of its molecules, or takes one over the top of a scission on a metal (other than a β hydrogen's), within a second, which may only thin it, and the precursor then has no rate. Nor has it where a form that wouldn't last crosses such a top, or loses one of two fragments other than H, sooner than it returns to the gas. Otherwise, where no form stays the surface is taken to be clean, though a few molecules may still break there, and where only another form does, whose layer wasn't calculated, the precursor has no rate. A layer is full by our own cut-off on what a further molecule gains, and a missing molecule's site is as it was before the inhibitor came. Further bonds, cross-links and reactions of a molecule's leftover ligands are left out, and only a few sorts of loss were searched. A form that has given off a by-product is assumed not to return, though on a hydroxylated oxide it might, by taking a neighbouring OH's proton.", "the_inhibitor's_fate": {"oxidised Co": {"r²SCAN+rVV10": ["stays", "stays", "stays"], "rev-vdW-DF2": ["stays", "stays", "thins or decomposes"], "optB88-vdW": ["stays", "stays", "stays"], "HSE06-D3(BJ)": ["stays", "stays", "stays"]}, "SiO₂": {"r²SCAN+rVV10": ["reacts too slowly to stay", "doesn't stay", "doesn't stay"], "rev-vdW-DF2": ["reacts too slowly to stay", "doesn't stay", "doesn't stay"], "optB88-vdW": ["reacts too slowly to stay", "doesn't stay", "doesn't stay"], "HSE06-D3(BJ)": ["reacts too slowly to stay", "doesn't stay", "doesn't stay"], "ωB97M-V": ["reacts too slowly to stay", "reacts too slowly to stay", "doesn't stay"]}}, "log10_of_the_precursor's_uptake_on_oxidised Co_over_that_on_SiO₂": {"without the inhibitor": {"r²SCAN+rVV10": ["-4.0 to -0.3", "-3.5 to 0.7", "-2.9 to 2.7"], "rev-vdW-DF2": ["-3.5 to -2.3", "-2.0 to -0.3", "-1.0 to 2.5"], "optB88-vdW": ["-6.5 to -3.0", "-4.4 to -0.6", "-3.0 to 1.7"], "HSE06-D3(BJ)": ["-7.6 to -2.9", "-5.3 to -0.7", "-3.7 to 1.7"], "spread": [3.3, 2.7]}}, "at_250_C": {"the inhibitor": "By r²SCAN+rVV10, on oxidised Co the inhibitor stays, and on SiO₂ it doesn't stay. On SiO₂ the inhibitor would react in about 10^3.6 s, so a longer dose or a slightly lower barrier would leave some of it.", "without the inhibitor": "By r²SCAN+rVV10, on oxidised Co the precursor is taken up by reacting (Ru(tmm)(CO)₃ → C₇H₅O₃Ru* + H*, by C–H scission, and then H₂O leaves to the gas, taking the face's OH with it), at about 10^-7 s⁻¹, or at about 10^-3 s⁻¹ if the product of another path (O–H* + Ru(tmm)(CO)₃ → O–Ru(CO)₃(tmm·H)*), which can fall back, is used up at once. On oxidised Co part of that reaction's way has no calculated top, so the rate may be too high. On oxidised Co that reaction may have an easier way than the one that is given, so the rate may be too low. On SiO₂ the precursor is taken up by reacting (O–H* + Ru(tmm)(CO)₃ → O–Ru(CO)₃(tmm·H)*), at about 10^-4 s⁻¹. Its calculated uptake is left undecided between the two by all 4 methods."}}, "run_times": {"about": "Measured hours of all the calculations that this pair draws on, most of which other records share. A card is a GPU.", "programs": ["dft", "dft", "PET-MAD-S 1.6.0", "PET-OMat-S 1.0.0", "simple-dftd3 1.7"], "r²SCAN+rVV10": {"core_hours": 1812.1, "card_hours": 4.24}, "rev-vdW-DF2": {"core_hours": 105.84}, "optB88-vdW": {"core_hours": 82.1}, "HSE06-D3(BJ)": {"core_hours": 307.76, "card_hours": 0.6}, "ωB97M-V": {"core_hours": 5.08, "card_hours": 0.23}, "searches, and other runs": {"core_hours": 608.91, "card_hours": 0.47}}}